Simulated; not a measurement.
{"step": "CHCC(CH)CHC* → CHCCHC* + CHC*", "face": "Ru(10-15)", "about": "Part of a network of reactions for the thermal atomic layer deposition of Ru on itself. The slab was cut from the crystal at rev-vdW-DF2's lattice (a = 2.711, c = 4.276 Å), and is 7.2 Å thick, with its lowest 50% of atoms held. It has narrow (0001) terraces, between steps of both close-packed sorts. In rev-vdW-DF2's tests of this slab with Cl, CO and an adatom, a finer k-mesh than the energies' moved an energy of adsorption by up to 0.01 eV (0.6%), a wider cell (where the site was the same) by 0.01 eV (0.6%), and more held layers by 0.13 eV (7.0%), where the percentages are of those energies' mean size.", "method": "Plane-wave PAW DFT in our DFT code. rev-vdW-DF2 made the structures and vibrations, from starts that learned potentials proposed, and r²SCAN+rVV10, optB88-vdW and RPBE are single points on those structures. optB88-vdW is close kin to rev-vdW-DF2, so their agreement shows little, and RPBE has no dispersion, so it binds large fragments too weakly. A star marks what is adsorbed. Each fragment is alone in its cell on a clean face, where a film that grows is crowded and rough. Energies are electronic, with no zero-point energy unless they say so. The slab is Ru80, with its lowest 40 atoms held, in a cell of 1.35 nm² by 22.5 Å, with a dipole correction. Its k-mesh is 2×2 shifted for structures and 3×3 for energies, which are extrapolated from a Gaussian smearing of 0.2 eV. Each energy had a search for lower electronic states. rev-vdW-DF2's also tested for a magnet, and the other methods have spin only where it found one. Wavenumbers are with the slab held still, so by the reduced mass the stretch of a bond to one of its atoms is too low, by up to about half where that atom is much the lighter. Reactants and products are each at their lowest found, and apart, from runs that aren't among those timed here. Atoms count as bonded within 1.22 times the sum of their covalent radii plus 0.1 Å, and hollows of different stacking aren't told apart.", "search": "The learned potential PET-MAD began 18 scans and 40 guesses with the bonds half made, and refined the lowest, which it also tried at 24 other places. Another learned potential climbed from 32 copies of the lowest tops. DFT tried 3 of the lowest paths, and a lower one may exist. Moves between sites and conformers are taken to be faster than the step. One calculator jumped between all these structures, which is the likely cause of any warning on its trajectory's energy.", "known_errors": ["Against 15 barriers of small molecules on Ru, Rh, Ir and NiAl, derived from measurements (three are those of functionals that match molecular beams, one of them RPBE), the mean absolute error was 0.41 eV (46% of the mean size) in rev-vdW-DF2, 0.50 (55%) in r²SCAN+rVV10, 0.35 (39%) in optB88-vdW and 0.16 (18%) in RPBE. On average rev-vdW-DF2 put the 7 from the gas 0.56 eV (77%) too low, the 5 splittings on the surface 0.29 eV (31%) too low and the 3 recombinations 0.28 eV (22%) too high. In rev-vdW-DF2, 29 differences between them of over 0.2 eV (0.87 on average) were 58% off, and 86% had the right sign. So rev-vdW-DF2 missed our pass mark (0.2 eV and 25%, with differences under 50% off and 85% right in sign). RPBE met it. Trends between faces are barely tested. No measured case had a halogen, a precursor or a large ligand, or was on Mo or a silicide.", "A random 162 steps were searched again on PET-MAD alone, about three times as hard and from another seed. In rev-vdW-DF2 its top was over 0.1 eV lower (about 14% of a typical barrier) in 24, and that much higher in 11. Only 10 of the lower ones were converged saddles that lead to the products, and those were at most 0.5 eV lower.", "As a test of the program alone, VASP made r²SCAN+rVV10 single points on the same structures for 1099 steps of smaller fragments without spin. Its barriers differed from our DFT code's by a mean 0.004 eV (0.6% of their mean size), and by at most 0.03."], "outcome": "The top is a saddle that was converged on DFT's forces, with a negative curvature along its mode. DFT relaxations from its two sides gave the structures before and after it. Those could stop at 0.05 eV/Å, so either may be a shelf and no true minimum.", "top_above_the_reactants_eV": {"rev-vdW-DF2": 0.39, "r²SCAN+rVV10": 0.41, "optB88-vdW": 0.45, "RPBE": 0.41, "range": "0.06 eV, 14% of their mean size (0.06 eV without RPBE)"}, "reaction_energy_eV": {"rev-vdW-DF2": -0.87, "r²SCAN+rVV10": -1.02, "optB88-vdW": -0.9, "RPBE": -0.95, "range": "0.15 eV, 16% of their mean size (0.15 eV without RPBE)", "signs": "agree"}, "rates": {"about": "By transition-state theory, at kT/h over the highest in free energy of the top and the two sides, with no tunnelling, diffusion or count of equivalent paths. Where two fragments meet, a constant is per site, and is to be multiplied by both coverages. The adsorbate's atoms vibrate harmonically on a rigid slab, with imaginary modes and those under 50 cm⁻¹ raised to that, which understates the entropy of what is loosely bound.", "°C": [200, 300, 400], "forward": {"rev-vdW-DF2_zero_point_change_to_the_top_eV": -0.07, "rev-vdW-DF2_prefactor_over_the_top_at_300_°C_per_s": "1.2e+13", "log10_rate_constant_per_s": {"rev-vdW-DF2": [9.7, 10.4, 10.8], "r²SCAN+rVV10": [9.4, 10.1, 10.6], "optB88-vdW": [9.0, 9.7, 10.3], "RPBE": [9.4, 10.1, 10.6], "range": [0.7, 0.7, 0.5], "range_without_RPBE": [0.7, 0.7, 0.5]}}, "backward": {"rev-vdW-DF2_zero_point_change_to_the_top_eV": -0.02, "rev-vdW-DF2_prefactor_over_the_top_at_300_°C_per_s": "5.5e+12", "log10_rate_constant_per_s": {"rev-vdW-DF2": [-0.4, 1.9, 3.5], "r²SCAN+rVV10": [-2.3, 0.3, 2.2], "optB88-vdW": [-1.5, 1.0, 2.8], "RPBE": [-1.6, 0.9, 2.7], "range": [1.9, 1.6, 1.3], "range_without_RPBE": [1.9, 1.6, 1.3]}}}, "in_rev-vdW-DF2": {"apart": {"CHCC(CH)CHC*": "C to 3 Ru (×3); C to 1 Ru (×2); C to 2 Ru", "CHC*": "C to 3 Ru; C to 2 Ru", "CHCCHC*": "C to 3 Ru; C to 1 Ru; C to 2 Ru (×2)"}, "along_the_path": {"before": {"eV_against_the_top_on_the_structures_mesh": -0.08, "parting_C4–C7_Å": 1.55, "bonded": "C to 4 Ru; C to 1 Ru; C to 2 Ru (×3); C to 3 Ru"}, "top": {"eV_against_the_top_on_the_structures_mesh": 0.0, "parting_C4–C7_Å": 1.77, "bonded": "C to 4 Ru; C to 1 Ru; C to 2 Ru (×3); C to 3 Ru"}, "after": {"eV_against_the_top_on_the_structures_mesh": -0.79, "parting_C4–C7_Å": 2.59, "bonded": "C to 4 Ru; C to 1 Ru; C to 2 Ru (×3); C to 3 Ru"}}, "at_the_top": {"bonds_to_the_slab_Å": {"C1–Ru(s)": [2.14, 2.15, 2.2, 2.22], "C2–Ru(s)": [2.24], "C4–Ru(s)": [2.17, 2.28], "C5–Ru(s)": [2.09, 2.13], "C7–Ru(s)": [2.09, 2.09, 2.22], "C8–Ru(s)": [2.07, 2.18]}, "own_bonds_Å": {"C1–C2": 1.48, "C2–H3": 1.1, "C2–C4": 1.45, "C4–C5": 1.45, "C5–H6": 1.1, "C4–C7": 1.77, "C7–C8": 1.43, "C8–H9": 1.1}, "bader_charge_e": -1.64, "bader_charges_e": {"C1": -0.53, "C2": -0.06, "H3": 0.07, "C4": -0.2, "C5": -0.3, "H6": 0.05, "C7": -0.42, "C8": -0.31, "H9": 0.05}, "work_function_eV": {"clean": 4.87, "with_it": 4.6}, "d_band_centre_of_the_bonded_atoms_when_clean_eV": -1.44, "largest_move_of_a_slab_atom_Å": 0.17, "wavenumbers_cm-1": "366i 220 270 278 351 360 369 403 427 459 476 527 565 601 655 676 775 905 1011 1019 1037 1122 1188 1284 2930 2969 3022", "structure_Å": "C1 0.00 0.00 0.13; C2 -1.18 -0.33 0.96; H3 -1.47 0.31 1.80; C4 -1.74 -1.66 0.87; C5 -2.96 -2.30 1.29; H6 -3.01 -2.90 2.22; C7 -0.50 -2.68 0.12; C8 0.71 -2.85 0.86; H9 0.67 -2.94 1.96; Ru(s) -0.61 1.26 -1.50; Ru(s) -0.30 -1.41 -1.53; Ru(s) 1.57 1.43 -0.12; Ru(s) 1.84 -1.23 -0.07; Ru(s) -2.66 -0.31 -0.72; Ru(s) -2.41 -3.11 -0.61; Ru(s) -4.61 -1.91 0.06; Ru(s) -0.04 -4.16 -1.48; Ru(s) 2.24 -3.87 -0.11"}}, "run_times": ["a search for a fragment's poses with the learned potential PET-MAD (89 atoms): 690 s on 16 vCPUs (AMD EPYC).", "a search for a step's saddles with the learned potential PET-MAD (89 atoms): 696 s on 16 vCPUs (AMD EPYC).", "rev-vdW-DF2 search for a saddle and its ends in our DFT code, with the learned potential PET-MAD choosing the steps (89 atoms): 1,385 s on 16 vCPUs (AMD EPYC).", "rev-vdW-DF2 relaxation of a slab in our DFT code (80 atoms): 45 s on 16 vCPUs (AMD EPYC).", "rev-vdW-DF2 single point on a slab in our DFT code, with a search for lower electronic states, 3 runs (80 to 89 atoms): 29 to 609 s each on 16 vCPUs (AMD EPYC, Intel Xeon).", "r²SCAN+rVV10 single point on a slab in our DFT code, with a search for lower electronic states, 2 runs (80 to 89 atoms): 156 to 217 s each on 16 vCPUs (AMD EPYC).", "optB88-vdW single point on a slab in our DFT code, with a search for lower electronic states, 2 runs (80 to 89 atoms): 54 to 73 s each on 16 vCPUs (AMD EPYC).", "RPBE single point on a slab in our DFT code, with a search for lower electronic states, 2 runs (80 to 89 atoms): 37 to 89 s each on 16 vCPUs (AMD EPYC, Intel Xeon).", "searches for saddles and their ends with a learned potential, and not DFT (89 atoms): 14 s on one shared H100.", "rev-vdW-DF2 force constants of an adsorbate by finite differences in our DFT code, 2 runs (89 atoms): 609 to 737 s each on 16 vCPUs (AMD EPYC)."]}